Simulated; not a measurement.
{"formula": "Cs2CO3", "space_group": "P2_1/c", "property": "spin–orbit splittings at the band edges", "method": {"name": "r²SCAN with spin–orbit coupling", "program": "dft", "known_error": "In our tests on 11 semiconductors with no atom heavier than tellurium, r²SCAN's split-off energies were typically 5% under the measured ones (in Carrier and Wei, arXiv:cond-mat/0403409), while its gaps are usually too narrow, and its spin splittings have had only one test against measurement (Sakano et al., arXiv:1205.3005)."}, "notes": ["The bands, and so the gap, were made self-consistent with spin–orbit coupling, with no atom moved.", "The crystal has an inversion, which with time reversal keeps every level twofold, so no band's spins are split.", "Coordinates of k are in the reciprocal axes of the conventional cell.", "The remaining notes are on the crystal's structure and ground state.", "The gap in r²SCAN is typically 20 to 30% too narrow, by our tests."], "structure": {"cell": {"a": 6.105, "b": 10.106, "c": 8.301, "beta": 97.15}, "sites": [["Cs", "4e", 0.2453, 0.1976, 0.4857], ["Cs", "4e", 0.2528, 0.5886, 0.3324], ["C", "4e", 0.2675, 0.5708, 0.7389], ["O", "4e", 0.1331, 0.606, 0.8395], ["O", "4e", 0.2458, 0.044, 0.1688], ["O", "4e", 0.4252, 0.6487, 0.7073]], "relaxed_in": "r²SCAN", "starting_structure": "a calculated one from the Materials Project"}, "values": {"r²SCAN_gap_without_the_coupling_eV": 3.99, "r²SCAN_gap_with_the_coupling_eV": 3.99, "valence_top_at": "near k = (0.21, 0, −0.21)", "conduction_bottom_at": "Γ", "valence_spin_splitting_meV": 0, "valence_spin_splitting_coefficient_α_eV_Å": 0, "conduction_spin_splitting_meV": 0, "conduction_spin_splitting_coefficient_α_eV_Å": 0}, "ground_state": {"method": "r²SCAN", "program": "dft", "energy_above_hull_meV_per_atom": 0, "magnetic_order": "none"}, "notes_on_the_results": {"notes": ["Without the coupling, neither edge is a threefold level that lies clear of the other bands, so no split-off energy is given."]}, "run_times": {"this_property": ["r²SCAN+SOC single point with band energies (24 atoms, 24 k-points, with a search for the band edges over many further k-points): 25 s on 16 vCPUs (AMD EPYC)."]}}